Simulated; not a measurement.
{"formula": "RbCaBr3", "space_group": "Pnma", "property": "surface energy and band edges", "of": {"face": "(0 1 0)", "terminations": ["RbBr, with Br at 2.31 Å beneath it as cut", "Br, with Ca at 0.47 Å beneath it as cut"]}, "method": {"name": "r²SCAN+rVV10 on a slab, with HSE06 for the band edges that are marked so", "program": "dft", "known_error": "In our tests on ten faces, ionisation energies were on average 0.4 eV off in HSE06 and 0.8 in r²SCAN, and up to 1.1 and 1.7 too low (MgO), and seven faces' affinities 0.3 and 0.4 eV off on average, and up to 0.9 and 1.2; the surface energy is untested."}, "notes": ["The cut breaks 9.8 Rb–Br (3.42 to 3.79 Å) and 3.3 Ca–Br (2.86 Å) bonds per nm², for the two new faces together.", "The slab's two sides differ, so its energy and stress are their means, and any pair of numbers is in the order of the terminations.", "The slab is bare and stoichiometric. A learned potential (PET-OMat) chose its cut and starting positions, from which r²SCAN+rVV10 relaxed it, with its middle held. A reconstruction may have been missed.", "The remaining notes are on the crystal's structure and ground state.", "The gap of a halide in r²SCAN+rVV10 is typically 25 to 35% too narrow, by our tests."], "values": {"mean_surface_energy_J_per_m2": 0.3, "ionisation_energy_eV": [6.3, 6.95], "electron_affinity_eV": [0.91, 1.56], "ionisation_energy_hse06_eV": [6.77, 7.4], "electron_affinity_hse06_eV": [0.81, 1.44], "mean_tensile_surface_stress_averaged_over_directions_N_per_m": 0.3, "outer_atoms_move_out_from_slab_middle_A": [{"Rb": -0.28, "Br": 0.06}, {"Br": 0.05}]}, "structure": {"cell": {"a": 8.028, "b": 11.119, "c": 7.648}, "sites": [["Rb", "4c", 0.0708, 0.25, 0.477], ["Ca", "4a", 0, 0, 0], ["Br", "4c", 0.4865, 0.25, 0.5843], ["Br", "8d", 0.1984, 0.5424, 0.6938]], "relaxed_in": "r²SCAN+rVV10", "starting_structure": "a calculated one from the Materials Cloud three-dimensional crystals database, as copied in the data set Massive Atomic Diversity", "slab": {"atoms": 40, "thickness_A": 22.2, "surface_cell": {"a": 7.65, "b": 8.03, "gamma": 90.0}}}, "ground_state": {"method": "r²SCAN+rVV10", "program": "dft", "energy_above_hull_meV_per_atom": 6, "magnetic_order": "none"}, "notes_on_the_results": {"notes": ["Another cut of this face gives 0.41 J/m².", "The remaining notes are on the crystal's structure and ground state.", "The crystal lies 6 meV per atom above another structure of this formula, one built by analogy with a form of KCaBr₃, in space group Cmcm."]}, "run_times": {"this_property": ["The learned potential PET-OMat, first guess at the structure, which DFT may not use (20 atoms): 9 s on 4 vCPUs (Intel Xeon).", "The learned potential PET-OMat, screening and relaxations of candidate slabs, 3 runs (at most 128 atoms): from 49 s (1 face) to 7.9 min (13 faces) on 16 vCPUs (AMD EPYC), summing to 9.7 min.", "r²SCAN+rVV10 single point, 10 runs (cell with vacuum): from 9 s (20 atoms, 9 k-points) to 31 s (60 atoms, 6 k-points) on 16 vCPUs (AMD EPYC), summing to 3.3 min.", "r²SCAN+rVV10 single point, 6 runs (20 atoms): from 13 s (3×3×3 k-mesh) to 24 s (9 k-points, cell with vacuum) on 4 vCPUs (AMD EPYC), summing to 1.9 min.", "r²SCAN+rVV10 relaxation in a fixed cell, 8 runs (cell with vacuum): from 15 s (20 atoms, 6 k-points, 5 steps) to 57 s (60 atoms, 6 k-points, 5 steps) on 16 vCPUs (AMD EPYC), summing to 5.0 min.", "r²SCAN+rVV10 single point with band energies, 4 runs (cell with vacuum): from 63 s (40 atoms, 9 k-points, bands at 16 k-points) to 2.0 min (60 atoms, 6 k-points, bands at 14 k-points) on 16 vCPUs (AMD EPYC), summing to 6.0 min.", "r²SCAN+rVV10 single point with band energies, 2 runs (20 atoms, bands at 1 k-point): 12 s (8 k-points) and 13 s (18 k-points) on 4 vCPUs (AMD EPYC).", "HSE06 single point with band energies (20 atoms, 8 k-points, bands at 1 k-point): 15 s on 16 vCPUs (AMD EPYC).", "HSE06 single point, 4 runs (4 k-points, cell with vacuum): from 23 s (20 atoms) to 72 s (40 atoms) on 16 vCPUs (AMD EPYC), summing to 3.2 min.", "Together these used 7.5 vCPU-hours.", "These runs were for 4 cuts of its faces together."]}}